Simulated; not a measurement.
{"formula": "ZrOsGe", "space_group": "P-62m", "property": "orbital make-up of the electronic states", "method": {"name": "r²SCAN, with Löwdin's projections of the states", "program": "our DFT code", "known_error": "In our tests on 61 crystals, our DFT code and VASP agreed within 0.05 eV on a centre and 1 point on a share nine times in ten, but another choice of orbitals often changes a share by 10 to 60% of itself, and typically moves a centre by 0.1 eV, or by 0.3 for an early metal's d and 0.7 for a metal's p."}, "notes": ["Our DFT code projects the states on free atoms' orbitals, made orthogonal by Löwdin's method, and our own script averages over energy, so counts and shares are approximate.", "A shell's centre is the mean energy of the middle 80% of its filled states, over all its element's atoms, and its marks are the means around their 10% and 90% points. Its count includes its share of the bonds, so a formally empty shell has one too.", "Energies are from the Fermi level, and states are counted down to −12 eV, or −17 for Zr 4d, Ge 4s and Ge 4p. A shell may have gaps between its marks, so its centre is a mean and needn't be a level. Weight in a distant band can pull a mark far out, and the centre too.", "Densities of states are of both spins, and are converged to about 5%, except beside narrow peaks and in dips. Those at the Fermi level are averaged over about 0.1 eV, so beside a steep edge they take in its tail.", "The rest of the states lies in shells that aren't named, such as most elements' outer s, or in no orbital, as between the atoms. Most metals' empty p shells aren't projected on, so their neighbours' counts and shares take in part of that weight.", "These states are calculated without spin–orbit coupling, which would split Os 5d.", "The remaining notes are on the crystal's structure and ground state.", "A real form can lie above another if it is made at high pressure or temperature. DFT can also misrank two forms, as r²SCAN puts rutile above anatase, and hcp Co above bcc."], "structure": {"cell": {"a": 6.729, "c": 3.814}, "sites": [["Zr", "3f", 0.4162, 0, 0], ["Os", "3g", 0.7553, 0, 0.5], ["Ge", "1a", 0, 0, 0], ["Ge", "2d", "1/3", "2/3", 0.5]], "relaxed_in": "r²SCAN", "starting_structure": "a calculated one from the Materials Project"}, "values": {"filled_shells": {"Zr 4d": {"electrons_per_atom": 3.0, "centre_eV": -2.85, "lower_mark_eV": -6.9, "upper_mark_eV": -0.9}, "Os 5d": {"electrons_per_atom": 7.1, "centre_eV": -2.77, "lower_mark_eV": -5.4, "upper_mark_eV": -0.9}, "Ge 4s": {"electrons_per_atom": 1.3, "centre_eV": -9.96, "lower_mark_eV": -11.1, "upper_mark_eV": -6.1}, "Ge 4p": {"electrons_per_atom": 3.0, "centre_eV": -4.03, "lower_mark_eV": -6.2, "upper_mark_eV": -1.5}}, "states_at_the_fermi_level_per_eV_per_atom": 0.44, "mean_states_per_eV_per_atom_in_ranges_from_the_fermi_level": {"−1.5 to 0 eV": 0.63, "−0.3 to 0 eV": 0.34, "0 to 0.3 eV": 0.43, "0 to 1.5 eV": 0.53}, "shares_at_the_fermi_level_percent": {"Os 5d": 41, "Zr 4d": 37, "Ge 4p": 13, "Ge 4s": 1, "the rest": 7}, "states_at_the_fermi_level_per_eV_per_atom_of_its_element": {"Zr 4d": 0.5, "Os 5d": 0.55, "Ge 4s": 0.018, "Ge 4p": 0.18}}, "ground_state": {"method": "r²SCAN", "program": "our DFT code", "energy_above_hull_meV_per_atom": 21, "magnetic_order": "none"}, "notes_on_the_results": {"notes": ["Within 1.5 eV of the Fermi level the density of states, per eV and atom and averaged over about 0.1 eV, is highest (1.17) at the lower end of that range. Within 1.5 eV of the Fermi level it is lowest (0.25) at +1.05 eV.", "The remaining notes are on the crystal's structure and ground state.", "The crystal lies 21 meV per atom above another structure of this formula, one built by analogy with a form of ZrRuGe, in space group Ima2."]}, "run_times": {"this_property": ["Our DFT code, r²SCAN single point with density of states (9 atoms, 324 k-points, 2,057-point k-mesh for the density of states): 64 s on 4 vCPUs (AMD EPYC)."]}}